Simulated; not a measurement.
{"what": "Modifying a surface, as before an etch: added HBr, on bare tetragonal SrTiO₃(001), SrO-ended", "coverage": "3 HBr molecules in the cell, which is 2.5 per nm², or 3/4 for each (1×1) cell of the unreconstructed face (a tetragonal cell, with twice the cubic one's area)", "series": "The coverage changes, through 1, 3, 6, 9 and 12 in the cell.", "method": "Plane-wave PAW DFT in our DFT code, with a smooth cutoff centred on 570 eV, a Γ-centred 2×2 mesh, a dipole correction, and Gaussian smearing of 0.02 eV, extrapolated to zero. Slabs and gases were relaxed in r²SCAN+rVV10. RPBE, rev-vdW-DF2 and HSE06 are single points on the r²SCAN+rVV10 structures and lattice, and of those only rev-vdW-DF2 has dispersion. The cell keeps the untreated lattice, so a modified layer can be strained. Energies have no zero-point, thermal or spin–orbit terms, and none is a barrier. Each slab's energy had a search for lower electronic states, spin-polarised ones included (a lighter one in HSE06). Each gas is the lowest of a few shapes, in each functional's own lowest spin, which needn't be the measured ground state.", "starting_surface": "Sr₂₄Ti₁₆O₅₆, over 121.1 Å². The slab was cut from the bulk crystal, with 5 planes, of which the lowest 2 are held. Its back is bare and relaxed. This slab is the plain cut of the crystal's low-temperature form, and leaves out any reconstruction of the real face.", "search": "Basin hopping with short anneals, on the learned potentials PET-MAD-XS and PET-MAD-S (1.6), which have no spin, tried 5,508 structures, with the added atoms on the surface, in its bonds and beneath it. The lowest structures at a lower coverage (repeated at other sites) and with other added elements were also tried here, first on a learned potential. The surface's own atoms could move, but none was added or lost. A structure didn't count if a molecule had come off (but for a hydride that hydrogen bonds hold), if two like added atoms had bonded, if one lay among the held atoms, or if it stood over 6 Å above the starting top. DFT calculated 16 of them and relaxed 15, with PET-MAD-S choosing the optimiser's steps. The lowest in this cell needn't be the real surface's form, nor one that it can reach.", "known_errors": "This surface's values haven't been checked against measurements. On elemental metals, r²SCAN+rVV10 overbound 14 measured adatoms by a mean 12% of their bonds (0.41 eV), and RPBE erred by 5%. Against nine measured enthalpies of reactions among main-group gases, the bare electronic energies were off by a mean 2% (0.16 eV) in r²SCAN+rVV10, 8% in RPBE, 5% in rev-vdW-DF2 and 2% in HSE06. Against four of tungsten's fluorides, which also lack spin–orbit coupling, r²SCAN+rVV10 overbound by a mean 7% (0.9 eV). Removal energies haven't been checked against measurements, and aren't etch rates. They can jump by several eV between coverages, with how well the hole heals. Of about 1,600 whose remaining atoms another calculation also reached, a fifth were over 10% lower with the rest in its lowest known form. RPBE's removal energies can be far below the others'. In one test each on Si, TiN and HfO₂, relaxing the slabs in RPBE at its own volume raised them by 1, 5 and 19% (up to 0.65 eV), which closed under a fifth of that difference. A second search, twice as hard and from another seed, ended over 0.05 eV a cell above or below the first in 3 of 78 plain overlayers, and in 33 of 76 rebuilt layers. Those 33 differed by a median 3% of the mean reaction energy (0.04 eV), and four by over 10%. On the same structures and one k-point, VASP differed from our DFT code by a mean 0.7% in both 173 reaction energies (0.01 eV) and 100 removal energies (0.03 eV).", "lowest_structure_in_r²SCAN+rVV10": "The added atoms lie on the surface, and break none of its back bonds. Still whole: 0 of the 3 HBr.", "reaction_energies_eV (negative is downhill)": [{"reaction": "HBr(g) → HBr(surface, split or whole)", "mean_from_the_starting_surface": {"r²SCAN+rVV10": -2.58, "RPBE": -2.06, "rev-vdW-DF2": -2.34, "HSE06": -2.42}, "methods_on_its_sign": "they agree", "mean_from_1_to_3_in_the_cell": {"r²SCAN+rVV10": -2.44, "RPBE": -1.88, "rev-vdW-DF2": -2.2, "HSE06": -2.25}}], "taking_off_an_atom": {"about": "The energy to take one atom of the surface into the gas, alone or with ligands from within 5 Å. PET-MAD-S ranked up to 12 unlike atoms that have enough within that reach, mostly with only their own and the nearest others, and DFT relaxed what the easiest of those left behind. That had no further search, so each value is an upper bound on its reaction's energy in this cell. A lone atom was taken from a modified site. Bonds and moves are net changes, since a like atom can drop into the hole. Only these products were tried.", "from_this_surface": [{"leaves_as": "SrBr₂(g)", "its_unpaired_electrons_in_r²SCAN+rVV10": 0, "energy_eV": {"r²SCAN+rVV10": 4.49, "RPBE": 2.69, "rev-vdW-DF2": 4.14, "HSE06": 3.58}, "methods_on_the_sign": "they agree", "bonds_cut": {"Sr–O": 5, "Sr–Br": 3}, "net_bonds_gained_by_the_rest": {"Sr–O": 1}, "its_ligands": "It had 1 of its 2 ligands, and took 1 from other atoms.", "atoms_tried": 3, "largest_move_of_the_rest_Å": 0.88}, {"leaves_as": "H₂O(g)", "its_unpaired_electrons_in_r²SCAN+rVV10": 0, "energy_eV": {"r²SCAN+rVV10": 1.34, "RPBE": 0.72, "rev-vdW-DF2": 1.19, "HSE06": 1.11}, "methods_on_the_sign": "they agree", "bonds_cut": {"Ti–O": 1, "Sr–O": 2, "O–H": 1}, "net_bonds_gained_by_the_rest": {"Sr–Br": 2}, "its_ligands": "It had 1 of its 2 ligands, and took 1 from other atoms.", "atoms_tried": 4, "largest_move_of_the_rest_Å": 2.07}]}, "the_modified_layer": {"about": "All in r²SCAN+rVV10, as means over each group. For the surface's own atoms, two numbers are the values before and after the modification. Bonds are judged by distance. A back bond joins two of the starting surface's atoms, other than H and terminal groups, and counts as broken once it's 25% longer or another atom has gone into it. ICOHP (more negative for a stronger covalent bond, and not a bond energy) and the bond order ICOBI come from our DFT code's own, still provisional projection, and compare only between bonds of the same elements. Bader's charges are left out where their basins are in doubt. Löwdin's depend on the projection, and show only trends. An H on an anion can lie near enough to Sr to count as bonded to it, here and in the removals, which is only a contact.", "added_atoms": [{"atoms": "3 Br, bonded to 2 Sr", "height_over_those_Å": 2.38, "Bader_charge_e": -0.78, "Löwdin_charge_e": -0.65, "Br–Sr": {"length_Å": 3.107, "ICOHP_eV": -0.99, "ICOBI": 0.17}}, {"atoms": "3 H, bonded to 1 O", "height_over_those_Å": 0.8, "Bader_charge_e": 0.56, "Löwdin_charge_e": 0.32, "H–O": {"length_Å": 0.982, "ICOHP_eV": -9.25, "ICOBI": 0.72}}], "lowest_and_highest_added_atom_over_the_starting_top_Å": [0.91, 2.36], "mean_distance_to_the_nearest_like_added_atom_Å": {"Br": 5.29, "H": 3.9}, "the_surface's_atoms": [{"atoms": "3 O, bonded to 1 H of the added atoms", "rise_Å": 0.12, "Bader_charge_e": [-1.39, -1.39], "change_of_Löwdin_charge_e": 0.09, "back_bonds_an_atom": {"before": 3.3, "kept": 3.3}, "kept_back_bonds": {"to": "Sr, Ti", "length_Å": [2.504, 2.48], "ICOHP_eV": [-2.13, -1.38], "ICOBI": [0.345, 0.179]}}, {"atoms": "6 Sr, bonded to 1 Br of the added atoms", "rise_Å": 0.17, "Bader_charge_e": [1.61, 1.62], "change_of_Löwdin_charge_e": -0.01, "back_bonds_an_atom": {"before": 6.5, "kept": 6.5}, "kept_back_bonds": {"to": "O", "length_Å": [2.674, 2.695], "ICOHP_eV": [-0.63, -0.61], "ICOBI": [0.089, 0.079]}}], "broken_back_bonds_in_the_cell": 0}, "levels_eV": {"about": "The edges are the highest filled and lowest empty levels on the mesh, from the vacuum over the top face. The whole slab's are often states of its untreated back, so the upper half's take only levels with a third or more of their weight above about the starting slab's middle, and can jump by 1 eV or more as a level crosses that share. They are a thin slab's, which may be surface states, and aren't the bulk's ionisation energy or electron affinity.", "edges": {"r²SCAN+rVV10": {"before": {"whole_slab": [-4.13, -1.73], "upper_half": [-4.13, -1.73]}, "after": {"whole_slab": [-7.09, -4.81], "upper_half": [-7.09, -4.58]}}, "HSE06": {"before": {"whole_slab": [-4.77, -1.25], "upper_half": [-4.77, -1.25]}, "after": {"whole_slab": [-7.68, -4.39], "upper_half": [-7.68, -4.15]}}}, "rise_of_the_vacuum_level_over_the_held_atoms'_potential": {"r²SCAN+rVV10": 3.11, "RPBE": 3.03, "rev-vdW-DF2": 2.93, "HSE06": 3.19}}, "other_structures": {"others_that_r²SCAN+rVV10_relaxed_to_within_0.01_to_0.2_eV_a_cell": 6, "some_with_other_sites_or_bonds (which needn't be the next lowest)": [{"r²SCAN+rVV10_energy_above_this_one_eV_a_cell": 0.19, "added_atoms": "3 H bonded to 1 O; 2 Br bonded to 2 Sr; 1 Br bonded to 4 Sr. Broken bonds of the surface's own: 2. New ones: 1."}]}, "structure": {"about": "Relaxed in r²SCAN+rVV10, in Cartesian Å, and without its 40 deepest atoms.", "cell": [[11.005, 0.0, 0.0], [0.0, 11.005, 0.0], [0.0, 0.0, 27.0]], "added": ["Br 6.78 4.27 12.19", "Br 1.50 3.97 12.19", "Br 1.22 9.70 12.19", "H 2.64 2.84 10.76", "H 0.11 10.88 10.75", "H 5.62 5.37 10.75"], "others": ["O 3.07 2.44 9.97", "O 10.70 0.25 9.95", "O 5.25 5.80 9.94", "Sr 10.87 2.80 9.84", "Sr 2.69 5.60 9.84", "Sr 5.59 2.63 9.82", "O 5.51 11.00 9.80", "Sr 2.83 10.91 9.80", "O 8.28 8.24 9.80", "O 10.82 5.68 9.79", "Sr 10.93 8.22 9.79", "Sr 8.26 5.53 9.78", "O 8.35 2.56 9.76", "O 2.94 8.14 9.76", "Sr 8.20 10.99 9.68", "Sr 5.50 8.29 9.67", "O 1.32 4.03 8.12", "O 1.28 9.58 8.08", "O 6.78 4.08 8.07", "O 1.46 1.29 7.98", "Ti 10.98 5.52 7.98", "O 4.03 4.21 7.98", "Ti 2.74 8.25 7.95", "Ti 8.25 2.75 7.95", "Ti 8.26 8.24 7.92", "Ti 5.49 0.01 7.91", "O 6.93 6.79 7.90", "O 1.45 6.80 7.89", "O 9.58 9.71 7.89", "O 9.55 4.19 7.89", "O 6.81 9.57 7.86", "Ti 2.75 2.74 7.85", "O 4.05 9.71 7.84", "O 6.94 1.31 7.84", "O 4.20 1.46 7.82", "Ti 11.00 0.03 7.81", "Ti 5.47 5.51 7.81", "O 9.69 6.96 7.76", "O 9.72 1.43 7.75", "O 4.22 6.94 7.74", "O 2.69 2.80 5.98", "Sr 2.70 5.55 5.95", "Sr 10.96 2.82 5.95", "O 0.09 10.97 5.95", "Sr 5.56 2.71 5.95", "Sr 8.29 5.51 5.95", "O 5.54 5.41 5.95", "Sr 0.00 8.22 5.95", "Sr 2.79 10.97 5.94", "Sr 8.21 10.99 5.94", "Sr 5.51 8.31 5.93", "O 0.05 5.45 5.91", "O 2.69 8.29 5.90", "O 8.21 2.80 5.90", "O 8.22 8.27 5.89", "O 5.51 11.00 5.89"]}, "beyond_DFT": {"method": "The RPA is exact exchange and the random-phase approximation's correlation on PBEsol's orbitals, in our DFT code, as single points without spin on the r²SCAN+rVV10 structures, and rSE adds renormalised single excitations. The slabs have one shifted k-point, or 2×2 where that needed a large correction, and 10 Å or more of vacuum, and the response a cutoff of 200 eV, with our DFT code's own corrections for the mesh and that cutoff. A 2×2 mesh moved three such energies by at most 2%, and six with large corrections by 1 to 22% (about 0.02 eV at most). 400 eV moved three on Si(100) by about 1%. These values haven't been checked against measurements.", "k_mesh": "1×1", "reaction": "HBr(g) → HBr(surface, split or whole)", "mean_from_the_starting_surface_eV": {"RPA": -2.42, "RPA+rSE": -2.33}, "doubts": ["rSE may overbind on a metal with an empty d shell: against 13 measured adsorptions on TiO₂ it did so by a mean 29% (0.23 eV), where the plain RPA erred by 8%."]}, "run_times": ["r²SCAN+rVV10 relaxation of the starting surface in our DFT code, with other functionals' single points (96 atoms): 449 s on 16 vCPUs (AMD EPYC).", "r²SCAN+rVV10 relaxations of a gas in our DFT code, with other functionals' single points, 3 runs (2 to 3 atoms): 320 to 800 s each on 8 vCPUs (AMD EPYC, AMD EPYC 9755).", "relaxations with the treatment undone, on the learned potential PET-MAD-S (1.6): 56 s on 16 vCPUs (AMD EPYC 9755).", "HSE06 single points in our DFT code, from r²SCAN+rVV10's states (96 atoms): 1,074 s on 32 vCPUs (Intel Xeon).", "basin hopping on the learned potentials PET-MAD-XS and PET-MAD-S (1.6), 2 runs (102 atoms): 1,114 to 1,198 s each on 16 vCPUs (Intel Xeon).", "r²SCAN+rVV10 relaxations of a coverage's candidates in our DFT code, with other functionals' single points (102 atoms): 3,352 s on 16 vCPUs (AMD EPYC).", "relaxations with a learned potential, and not DFT, 2 runs (102 atoms): 2 s each on one shared H100.", "r²SCAN+rVV10 relaxations of the surfaces that products leave behind, in our DFT code, with other functionals' single points (99 atoms): 1,459 s on 16 vCPUs (AMD EPYC).", "HSE06 single points in our DFT code, from r²SCAN+rVV10's states (102 atoms): 104 s on one H100.", "the RPA on PBEsol's orbitals, in our DFT code, 2 runs (96 to 102 atoms): 54 s each on one H100.", "the RPA on PBEsol's orbitals, in our DFT code (2 atoms): 13 s on one H200."]}